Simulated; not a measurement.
{"reaction": "Hf(tBu)4 → Hf(tBu)3 + tBu", "what": "Loss of tBu from tetrakis(tert-butyl)hafnium as a radical, in the gas", "ligands": {"tBu": "tert-butyl"}, "about": "Each species is calculated as one uncharged molecule in vacuum, in its lowest form found, whatever its form in a real solid, liquid or vapour. Molecules are chosen to fill series, and some have never been made.", "series": ["Loss of tBu from M(tBu)4 as a radical, in the gas", "Loss of X from HfX4 as a radical, in the gas", "Loss of tBu from Hf(tBu)Z3 as a radical, in the gas"], "method": {"program": "The DFT code, in Gaussian basis sets, with all electrons and scalar relativity (X2C).", "structures": "Shapes, conformers and spins were searched with the learned potential OrbMol-v2. The lowest few of each spin were then relaxed in PBE0-D3(BJ), which also gave the harmonic vibrations. That used x2c-TZVPPall on C and H, and the energies' basis on other atoms.", "energies": "Single points on those structures, each with a search for lower electronic states, in x2c-TZVPPall (quadruple zeta from K on) with added diffuse functions, and with no counterpoise correction. Open shells are unrestricted, and so is a singlet where that lowers it. Each species has the spin that is lowest in ωB97M-V, which is the main method. ωB97M(2) is a double hybrid. Its second-order term can fail badly for a partly filled d shell, above all in the first row.", "thermal_terms": "An ideal gas at 1 bar, of rigid rotors with PBE0-D3(BJ)'s unscaled harmonic vibrations. The entropy of modes under about 100 cm⁻¹ is damped by Grimme's formula. Only one conformer counts, so entropies and free energies of floppy molecules are rough. All the methods share these terms, and the spin–orbit shift.", "charges_and_bond_orders": "Intrinsic charges and spin populations come from the DFT code's own form of intrinsic atomic orbitals, and bond orders are Wiberg–Mayer indices in similar orbitals.", "spin_orbit_coupling": "Its shift is that of self-consistent two-component PBE0, in a triple-zeta basis with spin–orbit core potentials on heavy atoms. A light degenerate radical has its first-order lowering instead, and a free F, Cl or Br atom has its hydride's shift plus that lowering (an atom's from the DFT code's built-in PBE atom)."}, "check_against_measurements": "This reaction counts as unchecked, as the check had too few cases like it. On 30 measured transition metals' bond enthalpies (nearly all to F, Cl or methyl, and none of them to Zr or Hf), ωB97M-V is off by a mean of 18 kJ/mol (4.8%), and passes the marks that were set beforehand.", "check_of_the_search": "Of 139 random reactions that were searched again, with 2.5 times the effort and other random starts, 0 of 263 species and 2 of 32 saddles came out over 4 kJ/mol lower. The largest fall in a barrier was 41 kJ/mol (13%). The reaction enthalpies moved by a mean of 0.1 kJ/mol (0.04%). That leaves out 1 whose repeat hadn't ended.", "doubts": ["Some of these results are doubtful; see the notes after them."], "products_less_reactants": {"enthalpy_at_298_K_kJ_per_mol": {"ωB97M-V": 303.8, "PBE0-D3(BJ)": 277.2, "r²SCAN-D4": 257.8, "ωB97M(2)": 303.6}, "agreement": "The 4 values agree on its sign. They span 46 kJ/mol, or 15% of ωB97M-V's.", "its_parts_kJ_per_mol": {"ωB97M-V electronic energy": 314.7, "spin–orbit shift": -0.1, "PBE0-D3(BJ) zero-point energy": -15.0, "heating to 298 K": 4.1}, "PBE0-D3(BJ)_entropy_at_298_K_J_per_mol_K": 245, "ωB97M-V_Gibbs_energy_at_1_bar_kJ_per_mol": {"298 K": 231, "500 K": 183, "700 K": 138}, "D3(BJ)_dispersion's_part_of_PBE0's_value_kJ_per_mol": 37.8}, "the_broken_bond_in_PBE0-D3(BJ)": {"ligand": "tBu", "distances_Å": {"Hf–C": 2.238}, "bond_order": 0.78, "relaxed_force_constant_N_per_m": 167, "ligand's_intrinsic_charge_e": -0.35, "ligand's_Bader_charge_e": -0.55, "electronic_energy_to_part_the_unrelaxed_fragments_kJ_per_mol": 339, "their_relaxation_afterwards_kJ_per_mol": {"the rest": -9, "the ligand": -42}}, "ceilings_on_the_rate": {"method": "A rough ceiling, as no path was searched: the equilibrium constant, times the rate at which the two products would rejoin if every collision of hard spheres 5 Å across did so, and at most kT/h. A barrier to rejoining, a change of spin or the need to line up makes the real rate lower, perhaps by powers of ten. It's the forward rate alone, in the high-pressure limit, so a small molecule at a reactor's pressure can be far slower, and a surface far faster. The rates aren't checked against measurements, and an error of 10 kJ/mol changes one 8-fold at 300 °C. The methods share their entropies, whose error can be tenfold too, and isn't in the spread.", "200 °C": {"log10_of_the_rate_per_s": {"ωB97M-V": -11.2, "PBE0-D3(BJ)": -8.3, "r²SCAN-D4": -6.1, "ωB97M(2)": -11.2}, "spread_across_methods_in_powers_of_ten": 5.1, "in_ωB97M-V": {"set_by": "the products' parting", "ΔH_kJ_per_mol": 302, "log10_of_the_prefactor_of_exp(−ΔH/RT)_per_s": 22.1}}, "300 °C": {"log10_of_the_rate_per_s": {"ωB97M-V": -5.5, "PBE0-D3(BJ)": -3.1, "r²SCAN-D4": -1.3, "ωB97M(2)": -5.5}, "spread_across_methods_in_powers_of_ten": 4.2, "in_ωB97M-V": {"set_by": "the products' parting", "ΔH_kJ_per_mol": 301, "log10_of_the_prefactor_of_exp(−ΔH/RT)_per_s": 21.9}}, "400 °C": {"log10_of_the_rate_per_s": {"ωB97M-V": -1.5, "PBE0-D3(BJ)": 0.5, "r²SCAN-D4": 2.0, "ωB97M(2)": -1.5}, "spread_across_methods_in_powers_of_ten": 3.6, "in_ωB97M-V": {"set_by": "the products' parting", "ΔH_kJ_per_mol": 299, "log10_of_the_prefactor_of_exp(−ΔH/RT)_per_s": 21.7}}}, "species": [{"species": "Hf(tBu)4", "name": "tetrakis(tert-butyl)hafnium", "formula": "C16H36Hf", "spin": "singlet", "starts_relaxed": {"by the learned potential": 32, "by DFT, until clearly higher": 1}, "in_PBE0-D3(BJ)": {"bonds_to_the_centre": [{"ligand": "tBu", "count": 4, "distances_Å": {"Hf–C": 2.237}, "bond_order": 0.78, "relaxed_force_constant_N_per_m": 168, "ligand's_intrinsic_charge_e": -0.35}], "angles_degrees": {"C–Hf–C": [109, 110]}, "centre's_charge_e": {"intrinsic": 1.42, "Bader": 2.21}, "dipole_moment_D": 0.0, "highest_filled_level_eV": -6.29, "orbital_gap_eV": 5.76, "zero_point_energy_kJ_per_mol": 1257.5, "entropy_at_298_K_J_per_mol_K": 705, "strongest_harmonic_infrared_bands_[cm⁻¹,km/mol]": [[812, 122], [1500, 129], [2983, 889], [3065, 332], [3105, 234]], "atoms_Å": "Hf 0.000 0.000 0.000; C -0.286 -0.064 3.097; C -0.727 -0.915 1.908; C -2.253 -1.000 1.900; C -0.154 -2.321 2.066; H -0.610 -0.528 4.041; H 0.801 0.045 3.157; H -0.718 0.940 3.078; H -2.729 -0.022 1.781; H -2.631 -1.651 1.108; H -2.618 -1.416 2.851; H -0.427 -2.983 1.239; H 0.936 -2.323 2.145; H -0.536 -2.790 2.985; C 0.707 2.878 0.947; C -0.340 2.211 0.056; C -1.729 2.513 0.613; C -0.233 2.792 -1.352; H 1.723 2.753 0.564; H 0.524 3.961 1.006; H 0.691 2.499 1.973; H -2.529 2.055 0.024; H -1.915 3.598 0.610; H -1.848 2.179 1.647; H -1.001 2.401 -2.025; H 0.740 2.602 -1.815; H -0.364 3.884 -1.327; C 2.782 0.516 -1.294; C 2.186 -0.414 -0.239; C 2.910 -0.188 1.086; C 2.400 -1.861 -0.679; H 2.720 1.569 -1.006; H 2.300 0.411 -2.270; H 3.849 0.294 -1.442; H 2.574 -0.873 1.869; H 2.790 0.831 1.464; H 3.991 -0.356 0.966; H 1.959 -2.071 -1.658; H 3.474 -2.081 -0.765; H 1.987 -2.583 0.031; C -2.523 -0.284 -1.799; C -1.120 -0.884 -1.724; C -1.237 -2.397 -1.552; C -0.386 -0.589 -3.031; H -2.508 0.792 -1.988; H -3.091 -0.740 -2.624; H -3.102 -0.452 -0.887; H -1.812 -2.674 -0.665; H -1.756 -2.841 -2.415; H -0.263 -2.890 -1.483; H -0.260 0.482 -3.211; H -0.950 -0.991 -3.886; H 0.605 -1.050 -3.067"}}, {"species": "Hf(tBu)3", "name": "tris(tert-butyl)hafnium", "formula": "C12H27Hf", "spin": "doublet", "⟨S²⟩_in_ωB97M-V": 0.751, "starts_relaxed": {"by the learned potential": 40, "by DFT, until clearly higher": 2}, "in_PBE0-D3(BJ)": {"bonds_to_the_centre": [{"ligand": "tBu", "count": 3, "distances_Å": {"Hf–C": 2.214}, "bond_order": 0.79, "relaxed_force_constant_N_per_m": 155, "ligand's_intrinsic_charge_e": -0.34}], "angles_degrees": {"C–Hf–C": [112]}, "centre's_charge_e": {"intrinsic": 1.03, "Bader": 1.68}, "centre's_intrinsic_spin_population": 0.97, "dipole_moment_D": 0.03, "highest_filled_level_eV": -4.26, "orbital_gap_eV": 3.19, "zero_point_energy_kJ_per_mol": 936.5, "entropy_at_298_K_J_per_mol_K": 637, "strongest_harmonic_infrared_bands_[cm⁻¹,km/mol]": [[1494, 103], [2979, 546], [3021, 160], [3036, 120], [3096, 114]], "atoms_Å": "Hf 0.000 0.000 0.000; C -0.578 -2.806 0.786; C -1.445 -1.655 0.280; C -2.255 -2.098 -0.925; C -2.354 -1.189 1.415; H 0.055 -2.517 1.635; H -1.205 -3.637 1.141; H 0.075 -3.210 0.007; H -1.612 -2.429 -1.746; H -2.916 -2.941 -0.673; H -2.892 -1.298 -1.310; H -1.795 -0.738 2.247; H -2.909 -2.035 1.846; H -3.090 -0.456 1.079; C -2.293 1.791 -0.598; C -0.871 1.681 -1.148; C -0.075 2.905 -0.697; C -0.900 1.571 -2.661; H -2.320 1.834 0.498; H -2.927 0.958 -0.914; H -2.774 2.714 -0.951; H 0.909 2.951 -1.169; H 0.079 2.932 0.391; H -0.604 3.834 -0.952; H -1.376 2.452 -3.116; H -1.464 0.695 -2.993; H 0.104 1.496 -3.088; C 2.665 -1.327 0.301; C 1.911 -0.703 -0.871; C 2.616 0.591 -1.277; C 1.843 -1.656 -2.050; H 2.613 -0.714 1.213; H 2.287 -2.320 0.552; H 3.735 -1.433 0.068; H 2.143 1.072 -2.137; H 3.661 0.391 -1.555; H 2.653 1.325 -0.462; H 1.301 -1.219 -2.894; H 1.348 -2.596 -1.793; H 2.850 -1.913 -2.413"}}, {"species": "tBu", "name": "tert-butyl radical", "formula": "C4H9", "smiles": "C[C](C)C", "spin": "doublet", "⟨S²⟩_in_ωB97M-V": 0.754}], "notes_on_the_results": {"doubts": ["Without the double hybrid the functionals' values of the reaction energy still span 46 kJ/mol, and no CCSD(T) decides between them."]}, "run_times": ["search over shapes, conformers and spins, with the learned potential OrbMol-v2, 3 runs (13 to 53 atoms): 9 to 466 s each on 4 vCPUs (AMD EPYC).", "PBE0-D3(BJ) relaxations and vibrations, in the DFT code (53 atoms): 555 s on 32 vCPUs (AMD EPYC).", "single points in four functionals, with PBE0's charges and bond orders, in the DFT code (53 atoms): 355 s on 32 vCPUs (AMD EPYC).", "PBE0-D3(BJ) relaxations and vibrations, in the DFT code (40 atoms): 2,372 s on 16 vCPUs (Intel Xeon).", "single points in four functionals, with PBE0's charges and bond orders, in the DFT code (40 atoms): 563 s on 16 vCPUs (AMD EPYC).", "PBE0-D3(BJ) relaxations and vibrations, in the DFT code (13 atoms): 42 s on 4 vCPUs (AMD EPYC).", "single points in four functionals, with PBE0's charges and bond orders, in the DFT code (13 atoms): 39 s on 4 vCPUs (AMD EPYC).", "PBE0 single points without and with spin–orbit coupling, in the DFT code, 2 runs (40 to 53 atoms): 55 to 243 s each on 16 vCPUs (AMD EPYC, Intel Xeon).", "PBE0 single points without and with spin–orbit coupling, in the DFT code (13 atoms): 26 s on 4 vCPUs (AMD EPYC).", "PBE0-D3(BJ) single points of the two unrelaxed fragments, in the DFT code (40 atoms): 34 s on 16 vCPUs (AMD EPYC)."]}